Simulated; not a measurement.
{"formula": "Cu13Al3", "space_group": "Amm2", "property": "relaxed structure and formation energy", "method": {"name": "r²SCAN", "program": "dft", "known_error": "On alloys and other crystals with few anions or none in our tests, it missed measured formation enthalpies by 0.05 eV per atom and volumes by 1.5% on average. Its competing phases and elements may have used any of our builds. Put on one zero, their energies agreed within 0.13 meV per atom in nine of ten, but about one magnetic run in fifty ended in another state."}, "notes": ["A learned potential took the relaxation's first steps, and DFT finished it. No distortion of lower symmetry was looked for, except any that an order of spins or orbitals brings, so the crystal may be unstable against one.", "The hull is built from a list of measured and predicted phases of these elements, in the same method. Most of those were relaxed by a learned potential and then loosely by DFT, which in a few left the potential's cell as it was.", "In our tests the cohesive energies of 22 transition metals missed by 0.4 eV per atom on average, and a compound carries its elements' errors in proportion.", "The states at the Fermi level are averaged over about 0.1 eV.", "A label such as Cu1 counts that element's sites, in the structure's order.", "The formation energy is relative to fcc Cu and fcc Al.", "Our list of phases has no other structure of this formula, so none was compared."], "structure": {"cell": {"a": 7.326, "b": 7.141, "c": 7.316}, "sites": [["Cu", "2a", 0, 0, 0.001], ["Cu", "2a", 0, 0, 0.4976], ["Cu", "2b", 0.5, 0, 0], ["Cu", "4c", 0.2495, 0, 0.2437], ["Cu", "4d", 0, 0.245, 0.2486], ["Cu", "4e", 0.5, 0.2433, 0.7432], ["Cu", "8f", 0.2489, 0.2471, 0.4983], ["Al", "2b", 0.5, 0, 0.4806], ["Al", "4c", 0.2419, 0, 0.7549]], "relaxed_in": "r²SCAN", "before_relaxation": {"source": "a calculated one from the Alexandria database", "space_group": "Amm2", "cell": {"a": 7.573, "b": 7.129, "c": 7.355}, "sites": [["Cu", "2a", 0, 0, 0], ["Cu", "2a", 0, 0, 0.4995], ["Cu", "2b", 0.5, 0, 0.0009], ["Cu", "4c", 0.2498, 0, 0.2438], ["Cu", "4d", 0, 0.2456, 0.2497], ["Cu", "4e", 0.5, 0.2403, 0.7425], ["Cu", "8f", 0.2489, 0.2457, 0.4989], ["Al", "2b", 0.5, 0, 0.4781], ["Al", "4c", 0.2412, 0, 0.7568]]}}, "values": {"formation_energy_eV_per_atom": -0.124, "energy_above_hull_meV_per_atom": 29, "cohesive_energy_eV_per_atom": 3.96, "band_gap_eV": 0.0, "states_at_fermi_level_per_eV_per_atom": 0.3, "unenhanced_sommerfeld_coefficient_mJ_per_K2_per_mol_of_atoms": 0.71, "density_g_per_cm3": 7.87, "volume_Å3_per_atom": 11.96, "magnetic_order": "none", "dimensions_of_bonding": 3, "is_polar": true, "nearest_neighbours_Å": {"Cu–Al": 2.52, "Cu–Cu": 2.52}, "neighbours": {"Cu1, Cu2, Cu3 and Cu5": "10 Cu at 2.52 to 2.61 Å and 2 Al at 2.53 to 2.61 Å [cuboctahedron]", "Cu4": "1 Al at 2.52 Å and 11 Cu at 2.53 to 2.61 Å [cuboctahedron]", "Cu6": "4 Al (1 at 2.53, 2 at 2.57 and 1 at 2.59 Å) and 8 Cu at 2.55 to 2.62 Å [cuboctahedron]", "Cu7": "3 Al (1 at 2.54, 1 at 2.55 and 1 at 2.58 Å) and 9 Cu at 2.54 to 2.62 Å [cuboctahedron]", "Al1": "10 Cu at 2.52 to 2.59 Å and 2 Al at 2.76 Å [cuboctahedron]", "Al2": "11 Cu at 2.53 to 2.61 Å and 1 Al at 2.76 Å [cuboctahedron]"}, "lowest_mixture_of_other_formulas": [{"formula": "Cu5Al", "space_group": "P-62m", "share_of_atoms": 0.675, "formation_energy_eV_per_atom": -0.137, "structure_is_from": "Alexandria"}, {"formula": "Cu10Al3", "space_group": "P6_3/m", "share_of_atoms": 0.325, "formation_energy_eV_per_atom": -0.188, "structure_is_by_analogy": true}], "energy_above_that_mixture_meV_per_atom": 29}, "notes_on_the_results": {"notes": ["The relaxed crystal is itself among the listed phases, one from Alexandria.", "No lower state came from starting with parallel spins."]}, "run_times": {"relaxation_and_ground_state": ["The learned potential PET-MAD, first guess at the structure, which DFT may not use (16 atoms): 14 s on 4 vCPUs (AMD EPYC).", "r²SCAN single point, 2 runs (16 atoms): 29 s (192 k-points, light settings) and 54 s (63 k-points, spin-polarised) on 4 vCPUs (Intel Xeon).", "r²SCAN single point, 3 runs (16 atoms): from 10 s (192 k-points, spin-polarised, light settings) to 27 s (500 k-points) on 16 vCPUs, summing to 60 s.", "r²SCAN relaxation, 2 runs (16 atoms): 79 s (500 k-points, 6 steps) and 95 s (192 k-points, 9 steps) on 4 vCPUs.", "r²SCAN single point with band energies (16 atoms, 256 k-points, bands at 222 k-points): 73 s on 4 vCPUs (AMD EPYC 9R45).", "Together these used 39 vCPU-minutes."]}}